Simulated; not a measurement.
{"subject": "A step of wet etching: the Si–Si bond of SiH(OH)–Si on an edge of a ten-atom cage cut from silicon and capped with H, as on a (100) face, attacked in water by NH₂O⁻, with 3 further water molecules", "context": "The cluster is a free molecule that stands for one site of silicon, with no lattice to hold it. The etchant is met in alkalis with hydroxylamine. Clusters and etchants are crossed systematically, so this needn't be a workable etch, and one step's rate isn't a film's etch rate.", "cluster_smiles": "O[SiH:1]1[SiH]2[SiH2][SiH]3[SiH2][SiH]([SiH2]2)[SiH2][SiH:2]1[SiH2]3", "etchant_smiles": "[O-:3]N", "numbered_atoms": "1 is the centre, 2 leaves it, and 3 or an atom like it attacks. Protons on N, O, S and halogens are free to move, so the names are of the starting forms.", "total_charge": -1, "method": {"search": "A learned potential (OrbMol-v2), with a correction for the solvent that we fitted to DFT, searched at random for the complexes, intermediates and saddles, with protons passing directly or by way of the other molecules. It kept only paths on which the named etchant breaks the named bond, though a water may bind the centre too, and which leave the cluster's other bonds whole. So an attack by another of the molecules, on another bond or on a capping group may be faster. Most of that search ran on a quicker network that we taught to copy the potential, which then refined the lowest. All structures are closed shells, so no path by way of radicals, or of the solid's own electrons and holes, was searched.", "structures_and_vibrations": "B3LYP-D4 in PySCF, in a C-PCM continuum of water with SMD's radii (but at least 2 Å for metals), then converged the lowest candidates, followed each saddle downhill to both its ends by relaxations in short steps, and gave the vibrations, by differences of its forces. Its basis is def2-SVP on H to F, and def2-TZVP on heavier atoms without the main groups' f functions, with diffuse functions on N, chalcogens and halogens. Every structure, vibration and energy here is from DFT or beyond. ", "energies": "Final energies are single points by PySCF, in the def2-TZVPD basis with density fitting, in SMD's continuum of water at 25 °C, with SMD18's radii for Br and I and at least 2 Å for each metal. Elements past Kr have def2's scalar-relativistic core potentials, and there is no other relativity, no spin–orbit coupling and no counterpoise correction. The second continuum is C-PCM, with 1.2 times the van der Waals radii (1.32 Å for H, and at least 2.4 Å for metals) and no surface tensions. The values in a vacuum are on the same structures. There most ions with two or more negative charges don't bind their last electrons, which only the basis holds in.", "charges_and_bond_orders": "Charges, Wiberg's bond orders (both in intrinsic atomic orbitals) and frontier levels are ωB97M-V's in SMD. Atoms are numbered by their lines in that point's own structure, and angles are in degrees.", "free_energies": "A free energy adds to each method's energy the zero-point and thermal terms of a rigid rotor and harmonic oscillator, with Grimme's free-rotor entropy for soft modes, at 1 mol/L. Each state is the lowest arrangement that was found for it, with no symmetry number or entropy of conformers, so values are for one bond. Changes of conformer and of hydrogen bonds, the moves of protons away from an intermediate's centre or within the reactants' and products' complexes, and a metal's uptake of water are all taken to be fast.", "barriers_and_rates": "The barrier is the largest rise in free energy along the path, from the separate reactants, their complex, or any intermediate that is reached before that rise's top. B3LYP-D4, with estimated thermal terms, judges which minima off the path are so reached. But where such a minimum seemed deep enough to raise the barrier, and its way in lay within about 30 kJ/mol of that top, ωB97M-V at 25 °C settles it for all methods. Every method's barrier is along the path that is lowest by ωB97M-V, which needn't be its own lowest. Rates are Eyring's, with no tunnelling or recrossing. The continuum is that of pure water at 25 °C at every temperature, which is a rough stand-in for a hot or concentrated bath, and its own entropy is counted in the energy. Bringing molecules together costs a gas's entropy here, so a barrier from the separate reactants probably grows too fast with temperature, by roughly 15 kJ/mol in 100 K, and these rates give no reliable activation energy."}, "known_errors": "These calculations missed their check against measurements, in every method. On 31 measured rates of molecules in water, ωB97M-V's barriers are 13 kJ/mol (17%) off on average, which is over a hundredfold in rate. It orders 49 of 53 clearly different pairs of molecules' rates rightly, but its differences are about as far off as the measured ones are large. Against 19 etch rates of Si, Ge and their compounds, each taken as one site's barrier, it's 27 kJ/mol (30%) off, and orders only 16 of 21 clear pairs rightly, so it doesn't predict selectivities. Its 22 activation energies are 30 kJ/mol (51%) too low on average. No molecule tested an oxidation, fluoride's attack on Si, or any bond of Si or Ge but Si–O, and nothing tested HfO₂, ZrO₂, a low-k film or any III–V compound but AlN. For Si–Si and Si–H bonds, ωB97M-V's barriers are 4 kJ/mol (5%) off on average against five etch rates of silicon, in baths with no oxidant. In our own tests, three new searches in place of the one, with an earlier and less thorough way of following them up, moved 102 barriers by 4 kJ/mol (6%) on average, 13 of them by over 10, and by at most 26. Converging and vibrating the structures again in a triple-zeta basis on every atom moved 21 smaller cases' barriers by 1.2 kJ/mol (1.4%) on average, and by at most 4. The forces leave out the grid's response. Adding it, on a finer grid, moved 34 structures' free energies by 0.3 kJ/mol on average (0.4% of a typical barrier), and by at most 3.", "separate_reactants": {"about": "The zero of every level is the cluster alone at 1 mol/L, and the etchant together with its waters at 1 mol/L, each in the continuum. The etchant's waters are arranged as in a further search, for forms with fewer hydrogen bonds, whose softer vibrations lower the free energy. ", "cluster": {"centre": "Si2", "centre's_charge": 0.74, "centre's_neighbours": [{"atoms": "Si2–Si10", "group": "SiH(Si)(Si), which leaves", "length_ang": 2.351, "bond_order": 0.94, "charge": -0.02}, {"atoms": "Si2–O1", "group": "OH", "length_ang": 1.675, "bond_order": 0.75, "charge": -0.9, "hydrogen_bonds_accepted": 0, "angle_from_the_leaving_atom": 111}, {"atoms": "Si2–Si3", "group": "SiH(Si)(Si)", "length_ang": 2.344, "bond_order": 0.97, "charge": 0.01, "angle_from_the_leaving_atom": 110}, {"atoms": "Si2–H13", "group": "H", "length_ang": 1.492, "bond_order": 0.9, "charge": -0.15, "angle_from_the_leaving_atom": 109}], "highest_filled_eV": -9.195, "lowest_empty_eV": 0.374}, "etchant_with_its_waters": {"molecules": "H₂NO⁻ + 3 H₂O", "highest_filled_eV": -8.154, "imaginary_modes_counted_as_real_per_cm": ["20i"]}}, "mechanism": "associative: the centre takes a new group, and the bond breaks afterwards", "lowest_path_found": [{"point": "the reactants' complex", "molecules": "Si₁₀H₁₅O⁻ + H₃NO + 3 H₂O", "free_energy_at_25_C_kJ_per_mol": {"ωB97M-V": -15.9, "PBE0-D3(BJ)": -18.0, "r²SCAN-D4": -19.4, "LC-ωPBE-D3(BJ)": -10.1, "ωB97M-V in C-PCM": -16.4}, "energy_without_thermal_terms_by_ωB97M-V_kJ_per_mol": -95.8, "centre": "Si2", "centre's_charge": 0.77, "centre's_neighbours": [{"atoms": "Si2–Si10", "group": "SiH(Si)(Si), which leaves", "length_ang": 2.363, "bond_order": 0.92, "charge": -0.03}, {"atoms": "Si2–O1", "group": "O", "length_ang": 1.616, "bond_order": 0.91, "charge": -1.02, "hydrogen_bonds_accepted": 3, "angle_from_the_leaving_atom": 113}, {"atoms": "Si2–Si3", "group": "SiH(Si)(Si)", "length_ang": 2.363, "bond_order": 0.91, "charge": -0.04, "angle_from_the_leaving_atom": 107}, {"atoms": "Si2–H18", "group": "H", "length_ang": 1.502, "bond_order": 0.88, "charge": -0.18, "angle_from_the_leaving_atom": 106}]}, {"point": "saddle 1", "what": "Between the two ends of its descents, Si2–O12 forms and H17 moves from N13 to O1.", "unstable_mode_per_cm": "106i", "that_mode_mostly_changes": ["Si2–O12"], "free_energy_at_25_C_kJ_per_mol": {"ωB97M-V": 26.7, "PBE0-D3(BJ)": 25.8, "r²SCAN-D4": 21.2, "LC-ωPBE-D3(BJ)": 31.4, "ωB97M-V in C-PCM": 25.0}, "energy_without_thermal_terms_by_ωB97M-V_kJ_per_mol": -49.0, "centre": "Si2", "centre's_charge": 0.78, "centre's_neighbours": [{"atoms": "Si2–Si10", "group": "SiH(Si)(Si), which leaves", "length_ang": 2.35, "bond_order": 0.94, "charge": 0.0}, {"atoms": "Si2–O1", "group": "OH", "length_ang": 1.67, "bond_order": 0.76, "charge": -0.91, "hydrogen_bonds_accepted": 1, "angle_from_the_leaving_atom": 115}, {"atoms": "Si2–Si3", "group": "SiH(Si)(Si)", "length_ang": 2.384, "bond_order": 0.89, "charge": -0.04, "angle_from_the_leaving_atom": 105}, {"atoms": "Si2–O12", "group": "O(N)", "length_ang": 2.532, "bond_order": 0.13, "charge": -0.64, "hydrogen_bonds_accepted": 2, "angle_from_the_leaving_atom": 84}, {"atoms": "Si2–H18", "group": "H", "length_ang": 1.487, "bond_order": 0.88, "charge": -0.17, "angle_from_the_leaving_atom": 114}], "other_changing_bonds": [{"atoms": "O1–H17", "length_ang": 1.022, "bond_order": 0.67}]}, {"point": "intermediate 1", "what": "an adduct", "molecules": "Si₁₀H₁₈NO₂⁻ + 3 H₂O", "free_energy_at_25_C_kJ_per_mol": {"ωB97M-V": -11.3, "PBE0-D3(BJ)": -4.1, "r²SCAN-D4": -7.2, "LC-ωPBE-D3(BJ)": 2.8, "ωB97M-V in C-PCM": -8.2}, "energy_without_thermal_terms_by_ωB97M-V_kJ_per_mol": -90.9, "centre": "Si2", "centre's_charge": 0.95, "centre's_neighbours": [{"atoms": "Si2–Si10", "group": "SiH(Si)(Si), which leaves", "length_ang": 2.369, "bond_order": 0.88, "charge": -0.06}, {"atoms": "Si2–O1", "group": "OH", "length_ang": 1.711, "bond_order": 0.67, "charge": -0.86, "hydrogen_bonds_accepted": 1, "angle_from_the_leaving_atom": 122}, {"atoms": "Si2–Si3", "group": "SiH(Si)(Si)", "length_ang": 2.509, "bond_order": 0.71, "charge": -0.12, "angle_from_the_leaving_atom": 97}, {"atoms": "Si2–O12", "group": "O(N)", "length_ang": 1.828, "bond_order": 0.47, "charge": -0.64, "hydrogen_bonds_accepted": 1, "angle_from_the_leaving_atom": 93}, {"atoms": "Si2–H18", "group": "H", "length_ang": 1.502, "bond_order": 0.83, "charge": -0.2, "angle_from_the_leaving_atom": 116}]}, {"point": "saddle 2", "what": "Between the two ends of its descents, Si2–Si10 breaks.", "unstable_mode_per_cm": "44i", "that_mode_mostly_changes": ["Si2–Si10"], "free_energy_at_25_C_kJ_per_mol": {"ωB97M-V": -3.9, "PBE0-D3(BJ)": 10.8, "r²SCAN-D4": 8.2, "LC-ωPBE-D3(BJ)": 26.3, "ωB97M-V in C-PCM": -8.6}, "energy_without_thermal_terms_by_ωB97M-V_kJ_per_mol": -81.7, "centre": "Si2", "centre's_charge": 1.2, "centre's_neighbours": [{"atoms": "Si2–Si10", "group": "SiH(Si)(Si), which leaves", "length_ang": 3.558, "bond_order": 0.1, "charge": -0.41}, {"atoms": "Si2–O1", "group": "OH", "length_ang": 1.667, "bond_order": 0.71, "charge": -0.88, "hydrogen_bonds_accepted": 1, "angle_from_the_leaving_atom": 70}, {"atoms": "Si2–Si3", "group": "SiH(Si)(Si)", "length_ang": 2.346, "bond_order": 0.92, "charge": -0.05, "angle_from_the_leaving_atom": 81}, {"atoms": "Si2–O12", "group": "O(N)", "length_ang": 1.694, "bond_order": 0.69, "charge": -0.63, "hydrogen_bonds_accepted": 1, "angle_from_the_leaving_atom": 171}, {"atoms": "Si2–H18", "group": "H", "length_ang": 1.479, "bond_order": 0.88, "charge": -0.17, "angle_from_the_leaving_atom": 77}], "other_imaginary_modes_counted_as_real_per_cm": ["21i"]}, {"point": "intermediate 2", "what": "an intermediate with the bond broken and a new group on the centre", "molecules": "Si₁₀H₁₈NO₂⁻ + 3 H₂O", "free_energy_at_25_C_kJ_per_mol": {"ωB97M-V": -11.0, "PBE0-D3(BJ)": -2.0, "r²SCAN-D4": -6.9, "LC-ωPBE-D3(BJ)": 15.4, "ωB97M-V in C-PCM": -18.1}, "energy_without_thermal_terms_by_ωB97M-V_kJ_per_mol": -88.0, "centre": "Si2", "centre's_charge": 1.22, "centre's_neighbours": [{"atoms": "Si2–Si10", "group": "SiH(Si)(Si), which leaves", "length_ang": 4.351, "bond_order": 0, "charge": -0.41}, {"atoms": "Si2–O1", "group": "OH", "length_ang": 1.647, "bond_order": 0.77, "charge": -0.88, "hydrogen_bonds_accepted": 1, "angle_from_the_leaving_atom": 40}, {"atoms": "Si2–Si3", "group": "SiH(Si)(Si)", "length_ang": 2.345, "bond_order": 0.92, "charge": -0.07, "angle_from_the_leaving_atom": 76}, {"atoms": "Si2–O12", "group": "O(N)", "length_ang": 1.681, "bond_order": 0.7, "charge": -0.65, "hydrogen_bonds_accepted": 0, "angle_from_the_leaving_atom": 121}, {"atoms": "Si2–H18", "group": "H", "length_ang": 1.481, "bond_order": 0.89, "charge": -0.17, "angle_from_the_leaving_atom": 133}]}, {"point": "saddle 3", "what": "Between the two ends of its descents, H17 moves from O1 to Si10.", "unstable_mode_per_cm": "1484i", "that_mode_mostly_changes": ["O1–H17", "Si10–H17"], "free_energy_at_25_C_kJ_per_mol": {"ωB97M-V": 5.2, "PBE0-D3(BJ)": 10.5, "r²SCAN-D4": -5.1, "LC-ωPBE-D3(BJ)": 28.0, "ωB97M-V in C-PCM": 3.0}, "energy_without_thermal_terms_by_ωB97M-V_kJ_per_mol": -59.7, "centre": "Si2", "centre's_charge": 1.22, "centre's_neighbours": [{"atoms": "Si2–Si10", "group": "SiH(Si)(Si), which leaves", "length_ang": 4.218, "bond_order": 0, "charge": -0.16}, {"atoms": "Si2–O1", "group": "OH", "length_ang": 1.61, "bond_order": 0.9, "charge": -0.99, "hydrogen_bonds_accepted": 1, "angle_from_the_leaving_atom": 37}, {"atoms": "Si2–Si3", "group": "SiH(Si)(Si)", "length_ang": 2.358, "bond_order": 0.9, "charge": -0.08, "angle_from_the_leaving_atom": 78}, {"atoms": "Si2–O12", "group": "O(N)", "length_ang": 1.701, "bond_order": 0.66, "charge": -0.63, "hydrogen_bonds_accepted": 1, "angle_from_the_leaving_atom": 126}, {"atoms": "Si2–H18", "group": "H", "length_ang": 1.489, "bond_order": 0.87, "charge": -0.19, "angle_from_the_leaving_atom": 132}], "other_changing_bonds": [{"atoms": "O1–H17", "length_ang": 1.3, "bond_order": 0.33}, {"atoms": "Si10–H17", "length_ang": 1.797, "bond_order": 0.59}], "other_imaginary_modes_counted_as_real_per_cm": ["5i"]}, {"point": "the products' complex", "molecules": "Si₁₀H₁₈NO₂⁻ + 3 H₂O", "free_energy_at_25_C_kJ_per_mol": {"ωB97M-V": -80.9, "PBE0-D3(BJ)": -55.6, "r²SCAN-D4": -71.0, "LC-ωPBE-D3(BJ)": -61.4, "ωB97M-V in C-PCM": -77.0}, "energy_without_thermal_terms_by_ωB97M-V_kJ_per_mol": -149.6, "centre": "Si2", "centre's_charge": 1.22, "centre's_neighbours": [{"atoms": "Si2–Si10", "group": "SiH₂(Si)(Si), which leaves", "length_ang": 4.342, "bond_order": 0, "charge": 0.2}, {"atoms": "Si2–O1", "group": "O", "length_ang": 1.591, "bond_order": 1.0, "charge": -1.07, "hydrogen_bonds_accepted": 2}, {"atoms": "Si2–Si3", "group": "SiH(Si)(Si)", "length_ang": 2.352, "bond_order": 0.89, "charge": -0.04}, {"atoms": "Si2–O12", "group": "O(N)", "length_ang": 1.697, "bond_order": 0.66, "charge": -0.66, "hydrogen_bonds_accepted": 0}, {"atoms": "Si2–H18", "group": "H", "length_ang": 1.494, "bond_order": 0.8, "charge": -0.25}]}], "barrier": {"at_25_C_kJ_per_mol": {"ωB97M-V": 42.7, "PBE0-D3(BJ)": 43.8, "r²SCAN-D4": 40.6, "LC-ωPBE-D3(BJ)": 41.5, "ωB97M-V in C-PCM": 41.4}, "range_over_the_methods_kJ_per_mol": 3.2, "that_range_as_percent_of_ωB97M-V's_barrier": 8, "by_ωB97M-V_it_runs": "from the reactants' complex to saddle 1", "its_parts_by_ωB97M-V_kJ_per_mol": {"energy_in_a_vacuum": 41.2, "the_continuum": 5.6, "zero_point_energy": -6.2, "thermal_enthalpy": -1.4, "minus_T_times_entropy": 3.4}, "the_same_rise_by_the_structures'_B3LYP-D4_kJ_per_mol": 48.1}, "rates": [{"celsius": 25, "barrier_by_ωB97M-V_kJ_per_mol": 42.7, "log10_of_the_rate_per_second_with_1_mol_per_L_of_etchant": {"ωB97M-V": 5.3, "PBE0-D3(BJ)": 5.1, "r²SCAN-D4": 5.7, "LC-ωPBE-D3(BJ)": 5.5, "ωB97M-V in C-PCM": 5.5}, "log10_of_the_dilute_rate_constant_from_the_separate_reactants_by_ωB97M-V_L_per_mol_s": 8.1}, {"celsius": 80, "barrier_by_ωB97M-V_kJ_per_mol": 43.3, "log10_of_the_rate_per_second_with_1_mol_per_L_of_etchant": {"ωB97M-V": 6.5, "PBE0-D3(BJ)": 6.3, "r²SCAN-D4": 6.8, "LC-ωPBE-D3(BJ)": 6.4, "ωB97M-V in C-PCM": 6.6}}], "net_reaction": {"about": "That bond's reaction with the neutral reagent, between separate molecules in the continuum with no explicit water, each at 1 mol/L but for water, which is pure. Against eight measured equilibria, ωB97M-V's net reactions are 28 kJ/mol (109%) too favourable for the four in which HF replaces a borate's OH, and 6 (47%) off on average for the rest.", "smiles": "NO + O[SiH]1[SiH]2[SiH2][SiH]3[SiH2][SiH]([SiH2]2)[SiH2][SiH]1[SiH2]3 >> NO[SiH](O)[SiH]1[SiH2][SiH]2[SiH2][SiH2][SiH2][SiH]([SiH2]2)[SiH2]1", "free_energy_at_25_C_kJ_per_mol": {"ωB97M-V": -54.6, "PBE0-D3(BJ)": -30.7, "r²SCAN-D4": -47.2, "LC-ωPBE-D3(BJ)": -36.9, "ωB97M-V in C-PCM": -49.5}, "energy_without_thermal_terms_by_ωB97M-V_kJ_per_mol": -97.9}, "other_saddles_or_held_points": {"about": "These are the structures' own B3LYP-D4 energies, with no thermal terms, above the reactants' complex. None is on the paths above.", "list": [{"between": ["the reactants' complex", "an adduct"], "is_a_saddle": true, "energy_kJ_per_mol": 57.7, "changing_bonds_ang": ["Si–O 2.31"]}, {"between": ["the products' complex", "an intermediate with the bond broken and a new group on the centre"], "is_a_saddle": true, "energy_kJ_per_mol": 61.8, "changing_bonds_ang": ["Si–H 1.86", "N–H 1.34"]}, {"between": ["intermediate 1", "an adduct"], "is_a_saddle": true, "energy_kJ_per_mol": 64.2, "changing_bonds_ang": ["O–H 1.27", "N–H 1.23"]}, {"between": ["an intermediate with the bond broken and a new group on the centre", "an adduct"], "is_a_saddle": false, "energy_kJ_per_mol": 65.8, "changing_bonds_ang": ["Si–Si 4.22"]}]}, "starts_in_the_search": 10066, "series": ["A bond on an edge of a ten-atom cage cut from silicon and capped with H, as on a (100) face, in which what changes is the centre's groups", "SiH(OH)–Si on an edge of a ten-atom cage cut from silicon and capped with H, as on a (100) face with each etchant"], "structures_ang": {"the separate cluster": ["O -1.976 -3.058 0.695", "Si -0.884 -2.355 -0.363", "Si 1.015 -1.841 0.912", "Si 2.613 -0.806 -0.463", "Si 1.733 1.164 -1.385", "Si 1.101 2.618 0.346", "Si -0.516 1.591 1.704", "Si 0.389 -0.368 2.629", "Si -2.395 1.059 0.401", "Si -1.772 -0.402 -1.326", "Si -0.151 0.630 -2.676", "H -2.850 -3.300 0.350", "H -0.534 -3.320 -1.445", "H 1.585 -3.091 1.494", "H 3.022 -1.736 -1.552", "H 3.824 -0.490 0.345", "H 2.763 1.818 -2.243", "H 0.550 3.876 -0.231", "H 2.293 2.974 1.164", "H -0.912 2.523 2.800", "H 1.577 -0.027 3.460", "H -0.615 -1.022 3.514", "H -2.979 2.306 -0.166", "H -3.434 0.418 1.254", "H -2.968 -0.747 -2.151", "H -0.719 1.867 -3.280", "H 0.240 -0.282 -3.787"], "the reactants' complex": ["O -0.546 1.207 1.966", "Si 0.787 0.438 1.476", "Si 0.387 -1.852 1.049", "Si 2.367 -2.966 0.459", "Si 3.274 -2.007 -1.480", "Si 1.723 -2.208 -3.231", "Si -0.268 -1.103 -2.660", "Si -1.127 -2.118 -0.725", "Si 0.255 1.161 -2.321", "Si 1.708 1.370 -0.490", "Si 3.698 0.264 -1.070", "O -2.591 1.322 0.325", "N -2.867 2.701 0.071", "O -4.167 0.016 2.238", "O -1.953 0.202 3.948", "O -0.827 3.881 1.643", "H -1.785 1.303 0.934", "H 1.885 0.482 2.500", "H -0.184 -2.516 2.261", "H 2.103 -4.414 0.221", "H 3.361 -2.873 1.567", "H 4.541 -2.703 -1.852", "H 2.291 -1.619 -4.478", "H 1.452 -3.649 -3.498", "H -1.242 -1.237 -3.784", "H -2.457 -1.546 -0.383", "H -1.332 -3.567 -1.013", "H 0.919 1.671 -3.556", "H -0.983 1.963 -2.131", "H 2.022 2.818 -0.295", "H 4.696 0.385 0.030", "H 4.302 0.884 -2.285", "H -2.821 2.810 -0.947", "H -3.848 2.841 0.328", "H -3.466 0.043 2.928", "H -3.737 0.471 1.481", "H -2.030 0.890 4.626", "H -1.382 0.608 3.223", "H -1.590 3.693 1.042", "H -0.569 2.954 1.882"], "saddle 1": ["O -1.697 1.385 -0.857", "Si -0.131 0.951 -0.474", "Si -0.168 1.388 1.870", "Si -1.849 0.185 2.977", "Si -1.466 -2.109 2.678", "Si 0.597 -2.675 3.644", "Si 2.313 -1.425 2.644", "Si 1.866 0.860 2.914", "Si 2.364 -1.904 0.349", "Si 0.326 -1.345 -0.678", "Si -1.376 -2.570 0.380", "O -0.152 0.894 -3.006", "N -1.513 0.614 -3.324", "O 1.513 -0.453 -4.455", "O -1.704 4.142 -1.508", "O 0.159 3.429 -3.457", "H -1.914 1.110 -1.817", "H 0.976 1.841 -0.914", "H -0.425 2.844 2.107", "H -1.883 0.495 4.435", "H -3.189 0.532 2.424", "H -2.550 -2.914 3.316", "H 0.562 -2.404 5.109", "H 0.861 -4.131 3.465", "H 3.622 -1.783 3.266", "H 1.830 1.194 4.367", "H 2.983 1.646 2.312", "H 3.482 -1.152 -0.289", "H 2.640 -3.356 0.148", "H 0.388 -1.826 -2.087", "H -2.692 -2.245 -0.242", "H -1.147 -4.031 0.179", "H -1.760 1.125 -4.179", "H -1.586 -0.382 -3.562", "H 0.850 0.062 -3.876", "H 1.585 -1.320 -4.029", "H -1.818 3.234 -1.157", "H -1.031 4.010 -2.216", "H 0.072 2.428 -3.269", "H 1.060 3.658 -3.187"], "intermediate 1": ["O 0.592 -1.661 2.202", "Si -0.547 -0.549 1.576", "Si -0.831 -2.101 -0.374", "Si 0.829 -2.446 -1.999", "Si 1.353 -0.374 -2.958", "Si -0.524 0.452 -4.099", "Si -2.333 0.614 -2.615", "Si -2.711 -1.488 -1.648", "Si -1.733 2.110 -0.912", "Si 0.119 1.346 0.320", "Si 1.879 1.107 -1.218", "O -0.604 0.393 3.142", "N 0.624 0.936 3.645", "O 3.146 -1.913 1.264", "O -2.539 2.285 3.243", "O 3.262 0.578 2.650", "H 0.863 -1.461 3.112", "H -2.025 -0.700 1.794", "H -1.178 -3.488 0.106", "H 2.081 -2.995 -1.394", "H 0.443 -3.403 -3.080", "H 2.505 -0.468 -3.905", "H -0.219 1.786 -4.692", "H -0.871 -0.459 -5.228", "H -3.534 1.123 -3.345", "H -3.059 -2.457 -2.731", "H -3.926 -1.382 -0.785", "H -2.895 2.314 0.005", "H -1.432 3.442 -1.515", "H 0.494 2.509 1.187", "H 2.182 2.449 -1.798", "H 3.125 0.646 -0.543", "H 3.305 -0.247 2.124", "H 0.522 1.956 3.599", "H 0.631 0.709 4.644", "H 3.200 -1.884 0.297", "H -2.837 2.408 2.329", "H -1.850 1.572 3.185", "H 2.181 -1.897 1.471", "H 2.316 0.638 2.941"], "saddle 2": ["O 0.828 0.045 -2.121", "Si 1.723 0.181 -0.721", "Si 0.696 -0.702 1.195", "Si 0.858 0.794 3.001", "Si -0.992 2.205 3.261", "Si -2.891 0.834 3.379", "Si -3.250 -0.142 1.278", "Si -1.452 -1.576 0.805", "Si -3.308 1.534 -0.363", "Si -1.105 2.334 -0.573", "Si -1.094 3.623 1.396", "O 3.119 -0.725 -1.036", "N 2.986 -2.160 -1.009", "O 0.838 -3.570 -2.120", "O 1.302 -1.702 -4.211", "O 3.950 -0.778 -3.855", "H 1.058 -0.991 -3.578", "H 2.326 1.523 -0.569", "H 1.541 -1.874 1.594", "H 1.051 -0.022 4.236", "H 2.103 1.600 2.826", "H -0.833 2.942 4.553", "H -4.084 1.646 3.760", "H -2.722 -0.205 4.437", "H -4.488 -0.980 1.332", "H -1.572 -2.809 1.639", "H -1.520 -2.026 -0.618", "H -3.782 0.862 -1.615", "H -4.419 2.475 0.001", "H -1.362 3.475 -1.550", "H -2.239 4.566 1.623", "H 0.126 4.489 1.492", "H 3.341 -2.447 -0.091", "H 0.009 0.578 -2.033", "H 1.513 -3.031 -1.627", "H -0.018 -3.269 -1.780", "H 3.684 -2.482 -1.687", "H 1.151 -2.506 -3.668", "H 3.856 -0.536 -2.916", "H 3.074 -1.171 -4.069"], "intermediate 2": ["O -0.986 -1.364 1.676", "Si -0.720 -2.489 0.503", "Si -0.454 -1.601 -1.651", "Si -2.478 -0.562 -2.264", "Si -2.461 1.781 -2.213", "Si -0.605 2.479 -3.465", "Si 1.333 1.940 -2.260", "Si 1.501 -0.402 -2.193", "Si 1.188 2.930 -0.137", "Si -0.444 1.807 1.131", "Si -2.339 2.603 -0.016", "O 0.542 -3.517 0.923", "N 1.863 -2.948 0.956", "O -0.502 -1.862 4.357", "O 2.327 -0.271 1.666", "O 2.088 -0.753 4.412", "H -0.734 -0.398 1.501", "H -1.847 -3.450 0.534", "H -0.382 -2.849 -2.476", "H -2.806 -1.009 -3.650", "H -3.553 -1.096 -1.378", "H -3.713 2.235 -2.895", "H -0.606 1.830 -4.809", "H -0.662 3.952 -3.690", "H 2.527 2.417 -3.025", "H 2.619 -0.841 -1.316", "H 1.846 -0.852 -3.575", "H 2.549 2.822 0.477", "H 0.998 4.397 -0.384", "H -0.508 2.741 2.327", "H -3.609 2.164 0.645", "H -2.471 4.092 -0.136", "H 2.323 -3.439 1.728", "H 2.323 -3.280 0.101", "H -0.714 -1.712 3.407", "H -0.473 -2.825 4.455", "H 1.506 0.228 1.477", "H 2.128 -1.193 1.353", "H 1.193 -1.155 4.447", "H 2.214 -0.549 3.457"], "saddle 3": ["O -0.805 -2.108 -0.496", "Si 0.288 -1.822 -1.642", "Si 1.901 -0.186 -1.111", "Si 1.244 2.070 -0.985", "Si 0.694 2.864 1.153", "Si 2.498 2.387 2.572", "Si 2.673 0.062 2.811", "Si 3.205 -0.879 0.726", "Si 0.651 -0.770 3.663", "Si -1.085 -0.456 2.104", "Si -1.275 1.885 1.966", "O -0.388 -1.441 -3.156", "N -1.036 -0.162 -3.296", "O -2.990 0.760 -1.530", "O -2.823 -2.984 -3.621", "O -3.448 -1.984 -1.078", "H -0.872 -1.360 0.566", "H 1.011 -3.061 -2.044", "H 2.838 -0.240 -2.279", "H 0.123 2.328 -1.930", "H 2.404 2.876 -1.469", "H 0.534 4.346 1.040", "H 2.283 3.017 3.906", "H 3.757 2.958 2.011", "H 3.805 -0.253 3.735", "H 3.139 -2.367 0.819", "H 4.627 -0.536 0.426", "H 0.432 -0.113 4.989", "H 0.853 -2.221 3.957", "H -2.326 -0.851 2.872", "H -1.619 2.562 3.254", "H -2.364 2.271 1.012", "H -1.707 -0.314 -4.055", "H -0.325 0.466 -3.686", "H -2.652 1.191 -0.731", "H -2.187 0.486 -2.049", "H -3.162 -2.656 -2.755", "H -1.913 -2.634 -3.638", "H -3.481 -1.010 -1.204", "H -2.499 -2.123 -0.827"], "the products' complex": ["O -2.190 1.001 1.488", "Si -0.975 1.112 0.465", "Si -1.544 1.031 -1.815", "Si -2.287 -1.127 -2.355", "Si -0.603 -2.729 -2.016", "Si 1.264 -2.207 -3.335", "Si 2.050 -0.074 -2.758", "Si 0.343 1.497 -3.125", "Si 2.826 -0.072 -0.532", "Si 2.115 -1.926 0.733", "Si 0.019 -2.880 0.253", "O -0.126 2.579 0.537", "N 0.588 2.790 1.772", "O 0.669 0.872 3.904", "O -2.557 2.969 3.252", "O -1.759 -0.532 3.581", "H 1.546 3.009 1.482", "H 0.060 0.063 0.714", "H -2.626 2.007 -2.145", "H -3.473 -1.490 -1.529", "H -2.706 -1.184 -3.784", "H -1.135 -4.061 -2.430", "H 0.893 -2.239 -4.778", "H 2.336 -3.221 -3.119", "H 3.204 0.274 -3.640", "H -0.003 1.464 -4.575", "H 0.859 2.862 -2.822", "H 4.316 -0.141 -0.587", "H 2.478 1.205 0.140", "H 3.121 -3.000 0.481", "H -1.046 -2.305 1.116", "H 0.120 -4.329 0.591", "H 0.202 3.659 2.155", "H -0.163 0.352 3.850", "H 0.620 1.501 3.142", "H -2.392 -0.247 4.256", "H -1.849 2.842 3.901", "H -2.408 2.243 2.580", "H 2.189 -1.593 2.183", "H -1.974 0.029 2.770"]}, "run_times": ["search by a learned potential (OrbMol-v2) plus a model of solvation (40 atoms): 1,426 s on 32 vCPUs (AMD EPYC).", "convergence of saddles, with the descents to their ends, by B3LYP-D4 in C-PCM water, in PySCF, 7 runs (40 atoms): 2,011 to 5,202 s each on 32 vCPUs (AMD EPYC, Intel Xeon).", "relaxation of the lowest candidates by B3LYP-D4 in C-PCM water, in PySCF, 4 runs (40 atoms): 1,396 to 1,812 s each on 32 vCPUs (AMD EPYC, Intel Xeon).", "vibrations by B3LYP-D4 in C-PCM water, in PySCF, 17 runs (27 to 40 atoms): 784 to 2,972 s each on 32 vCPUs (AMD EPYC, Intel Xeon).", "def2-TZVPD single points in PySCF, in four functionals in SMD water, and in ωB97M-V also in C-PCM and a vacuum, 9 runs (40 atoms): 1,034 to 1,510 s each on 16 vCPUs (AMD EPYC, Intel Xeon).", "search by a learned potential (OrbMol-v2) plus a model of solvation, 3 runs (13 to 32 atoms): 56 to 375 s each on 16 vCPUs (AMD EPYC).", "relaxation of the lowest candidates by B3LYP-D4 in C-PCM water, in PySCF, 2 runs (27 to 32 atoms): 231 to 811 s each on 16 vCPUs (AMD EPYC).", "relaxation of the lowest candidates by B3LYP-D4 in C-PCM water, in PySCF, 2 runs (5 to 13 atoms): 22 to 147 s each on 4 vCPUs (AMD EPYC).", "vibrations by B3LYP-D4 in C-PCM water, in PySCF, 2 runs (5 to 13 atoms): 15 to 181 s each on 4 vCPUs (AMD EPYC).", "search by a learned potential (OrbMol-v2) plus a model of solvation (5 atoms): 72 s on 4 vCPUs (AMD EPYC).", "def2-TZVPD single points in PySCF, in four functionals in SMD water, and in ωB97M-V also in C-PCM and a vacuum, 2 runs (27 to 32 atoms): 688 to 1,262 s each on 8 vCPUs (AMD EPYC, Intel Xeon).", "def2-TZVPD single points in PySCF, in four functionals in SMD water, and in ωB97M-V also in C-PCM and a vacuum, 2 runs (5 to 13 atoms): 28 to 122 s each on 4 vCPUs (AMD EPYC)."]}